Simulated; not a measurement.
{"formula": "Cu3Au", "space_group": "Pm-3m", "property": "sound speeds, the Debye temperature, and rough estimates of the thermal conductivity", "method": {"name": "Christoffel's equation for sound, starting from the crystal as relaxed in revPBE", "program": "dft", "run_in": "revPBE", "by_quantity": ["Debye temperature, longitudinal speed of sound, transverse speed of sound: revPBE, from the elastic constants"], "in_general": "The elastic constants, from strained cells in the ground state's own method, give the speeds and the Debye temperature. Cahill's model gives the conductivity of a glass, and Slack's formula a rough one for the crystal, with no scattering calculated and the anharmonicity guessed from Poisson's ratio. In our test on 51 measured crystals, with r²SCAN's elastic constants, Slack's was typically off by a factor of 2.6, either way. The ground state's own program gives the stresses. Our own scripts fit the elastic constants to them, and apply the published formulas."}, "structure": {"cell": {"a": 3.81}, "sites": [["Cu", "3c", 0, 0.5, 0.5], ["Au", "1a", 0, 0, 0]], "relaxed_in": "revPBE", "starting_structure": "a measured one from the Crystallography Open Database"}, "values": {"longitudinal_sound_speed_of_a_polycrystal_in_km/s": 4.0, "shear_sound_speed_of_a_polycrystal_in_km/s": 1.91, "Debye_mean_of_the_sound_speeds_in_km/s": 2.12, "highest_sound_speed_in_any_direction_in_km/s": 4.26, "lowest_sound_speed_in_any_direction_in_km/s": 1.45, "acoustic_impedance_of_a_polycrystal_in_MRayl": 46.5, "Debye_temperature_from_the_elastic_constants_in_K": 263, "least_lattice_thermal_conductivity_at_300_K_by_Cahill's_model_in_W/(m_K)": 0.7, "lattice_thermal_conductivity_at_300_K_by_Slack's_formula_in_W/(m_K)": null}, "notes_on_the_results": {"notes": ["Sound, from the elastic constants by the DFT code's revPBE: in a polycrystal 4.00 km/s lengthwise and 1.91 in shear, from a bulk modulus of 129 GPa, a shear modulus of 42.3 GPa and a density of 11.64 g/cm³. Its acoustic impedance is 46.5 MRayl.", "The three waves' speeds in km/s are 3.73, 2.29 and 2.29 along a. Over all directions they range from 1.45 to 4.26.", "Debye temperature: 263 K, from a mean speed of 2.12 km/s, which is over the single crystal's directions and weights the slowest waves most.", "Cahill's model gives 0.70 W/(m K) at 300 K for the conductivity that its lattice would have as a glass, which is roughly the least that it could have.", "In revPBE it is a metal, whose electrons carry and scatter heat, so Slack's estimate is left out."]}, "run_times": {"this_calculation": ["revPBE relaxation in a fixed cell for the elastic constants, 2 runs (4 atoms, 19×19×19 k-mesh, 1 step): 8 s each on 16 vCPUs (AMD EPYC)."]}}